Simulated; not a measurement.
{"formula": "C24H32I6N4Pb", "space_group": "P-1", "property": "relaxed structure and formation energy", "method": {"name": "r²SCAN+rVV10", "program": "dft", "known_error": "On molecular and organic crystals with hydrogen in our tests, none with a Hubbard U, it put 14 formation energies 0.1 eV per atom below their measured enthalpies, and made volumes 5% too small, on average. Its competing phases and elements may have used any of our builds. Put on one zero, their energies agreed within 0.13 meV per atom in nine of ten, but about one magnetic run in fifty ended in another state."}, "notes": ["The values with spin–orbit coupling rest on a further run, with no atom moved. All the others leave it out.", "The hull is built from a list of measured and predicted phases of these elements, in the same method. Most of those were relaxed by a learned potential and then loosely by DFT, which in a few left the potential's cell as it was.", "Without spin–orbit coupling, which lowers free atoms of Tl, Pb, Bi and Po, the cohesive energy is too high.", "The formation energy leaves out zero-point energy, which matters with so much hydrogen, and in our tests those of compounds rich in N–H bonds lay 0.06 to 0.19 eV per atom below their measured enthalpies.", "The cohesive energy is relative to free atoms, and not to free molecules.", "An organic compound can lie far above the hull and still keep, since its bonds change only over high barriers.", "The groups are judged by their atoms' distances, and leave out bonds to metals.", "A label such as N1 counts that element's sites, in the structure's order.", "The formation energy is relative to N₂ molecules, H₂ molecules, fcc Pb, graphite and solid I₂.", "Our list of phases has no other structure of this formula, so none was compared.", "Without spin–orbit coupling, the gap in r²SCAN+rVV10 of a halide of Tl or Pb is typically about 10% too narrow.", "With spin–orbit coupling a gap in r²SCAN+rVV10 is usually too narrow, so it needn't be nearer the real one than the gap without."], "caution": "Some of these results are doubtful; see the notes after them.", "values": {"formation_energy_eV_per_atom": -0.162, "energy_above_hull_meV_per_atom": 127, "cohesive_energy_eV_per_atom": 4.5, "band_gap_eV": 2.6, "gap_is_direct": true, "least_direct_gap_eV": 2.6, "density_g_per_cm3": 2.78, "volume_Å3_per_atom": 11.98, "magnetic_order": "none", "formation_energy_with_spin_orbit_eV_per_atom": -0.156, "band_gap_with_spin_orbit_eV": 2.47, "least_direct_gap_with_spin_orbit_eV": 2.47, "covalent_groups_of_non_metals_per_formula_unit": {"C12H16N2": 2}, "dimensions_of_bonding": 0, "is_polar": false, "nearest_neighbours_Å": {"N–H": 1.03, "H–C": 1.08, "C–C": 1.37, "H–I": 2.5, "Pb–I": 3.2}, "neighbours": {"N1": "2 H at 1.03 and 1.05 Å (105° apart) and 2 C at 1.47 and 1.51 Å (C–N–C 113°)", "N2": "3 H (1 at 1.03 and 2 at 1.04 Å) and 1 C at 1.49 Å", "H1": "1 N at 1.05 Å, facing 1 I at 2.50 Å (N–H···I 173°)", "H2, H4, H5, H6, H8, H9, H10, H11, H14, H15 and H16": "1 C at 1.08 to 1.09 Å", "H3 and H13": "1 N at 1.03 Å, facing 1 I at 2.77 to 2.95 Å (N–H···I 132 to 138°)", "H7 and H12": "1 N at 1.04 Å, facing 1 I at 2.57 to 2.64 Å (N–H···I 147 to 166°)", "Pb": "6 I (4 at 3.20 and 2 at 3.25 Å) [PbI₆ octahedron, angles 87 to 93°]", "C1, C2, C3, C7, C8, C9 and C10": "1 H at 1.08 to 1.09 Å and 2 C at 1.37 to 1.41 Å (C–C–C 119 to 121°)", "C4": "2 C at 1.37 and 1.41 Å and 1 N at 1.47 Å", "C5 and C6": "3 C at 1.41 to 1.43 Å", "C11 and C12": "2 H at 1.09 Å (109° apart), 1 C at 1.51 Å and 1 N at 1.49 to 1.51 Å (C–C–N 113 to 114°)", "I1": "2 H at 2.50 and 2.57 Å (bonded to other atoms) and 1 Pb at 3.25 Å", "I2 and I3": "1 H at 2.64 to 2.77 Å (bonded to another atom) and 1 Pb at 3.20 Å"}, "lowest_mixture_of_other_formulas": [{"formula": "NH4I", "space_group": "P4/nmm", "share_of_atoms": 0.358, "formation_energy_eV_per_atom": -0.499, "structure_is_from": "the Materials Project"}, {"formula": "CH4", "space_group": "I-43m", "share_of_atoms": 0.298, "formation_energy_eV_per_atom": -0.258, "structure_is_from": "the Materials Project"}, {"formula": "C", "share_of_atoms": 0.298}, {"formula": "PbI2", "space_group": "P6_3mc", "share_of_atoms": 0.045, "formation_energy_eV_per_atom": -0.732, "structure_is_from": "the Materials Project"}], "energy_above_that_mixture_meV_per_atom": 127}, "structure": {"cell": {"a": 8.366, "b": 8.674, "c": 12.772, "alpha": 80.29, "beta": 79.21, "gamma": 62.34}, "sites": [["N", "2i", 0.2342, 0.5469, 0.7481], ["N", "2i", 0.3788, 0.2539, 0.9414], ["H", "2i", 0.147, 0.4923, 0.7846], ["H", "2i", 0.1569, 0.921, 0.4405], ["H", "2i", 0.185, 0.6636, 0.7814], ["H", "2i", 0.1814, 0.8456, 0.6365], ["H", "2i", 0.1766, 0.7033, 0.3314], ["H", "2i", 0.2328, 0.405, 0.3135], ["H", "2i", 0.2419, 0.293, 0.9395], ["H", "2i", 0.2722, 0.2449, 0.7031], ["H", "2i", 0.2972, 0.1071, 0.3926], ["H", "2i", 0.3147, 0.0307, 0.5895], ["H", "2i", 0.3603, 0.5044, 0.9356], ["H", "2i", 0.4017, 0.2249, 0.0209], ["H", "2i", 0.4546, 0.1398, 0.9045], ["H", "2i", 0.4181, 0.663, 0.0969], ["H", "2i", 0.4818, 0.3158, 0.7306], ["H", "2i", 0.5013, 0.5075, 0.7403], ["Pb", "1a", 0, 0, 0], ["C", "2i", 0.18, 0.7914, 0.4768], ["C", "2i", 0.1943, 0.7493, 0.5871], ["C", "2i", 0.1923, 0.6694, 0.416], ["C", "2i", 0.2206, 0.586, 0.6327], ["C", "2i", 0.2238, 0.499, 0.4616], ["C", "2i", 0.2377, 0.4538, 0.5738], ["C", "2i", 0.2438, 0.3705, 0.3985], ["C", "2i", 0.2673, 0.2832, 0.618], ["C", "2i", 0.278, 0.2045, 0.4432], ["C", "2i", 0.2884, 0.1615, 0.5537], ["C", "2i", 0.4262, 0.4323, 0.7732], ["C", "2i", 0.4394, 0.3893, 0.8915], ["I", "2i", 0.0751, 0.6122, 0.1131], ["I", "2i", 0.1868, 0.0536, 0.1791], ["I", "2i", 0.3685, 0.8581, 0.8387]], "relaxed_in": "r²SCAN+rVV10", "before_relaxation": {"source": "a measured one from the Crystallography Open Database", "space_group": "P-1", "cell": {"a": 8.467, "b": 8.732, "c": 12.921, "alpha": 80.49, "beta": 79.69, "gamma": 62.36}, "sites": [["N", "2i", 0.2278, 0.5441, 0.7477], ["N", "2i", 0.371, 0.2569, 0.9424], ["H", "2i", 0.1636, 0.4909, 0.7731], ["H", "2i", 0.1753, 0.8947, 0.4476], ["H", "2i", 0.1852, 0.6401, 0.776], ["H", "2i", 0.1854, 0.8282, 0.6315], ["H", "2i", 0.1905, 0.6984, 0.3471], ["H", "2i", 0.2417, 0.4019, 0.3275], ["H", "2i", 0.2598, 0.2924, 0.9358], ["H", "2i", 0.2631, 0.2556, 0.6884], ["H", "2i", 0.2931, 0.1292, 0.3984], ["H", "2i", 0.3024, 0.0561, 0.5806], ["H", "2i", 0.3507, 0.4992, 0.9264], ["H", "2i", 0.3855, 0.2363, 0.0083], ["H", "2i", 0.4353, 0.1633, 0.9116], ["H", "2i", 0.4491, 0.6457, 0.0952], ["H", "2i", 0.4631, 0.3225, 0.7445], ["H", "2i", 0.4891, 0.4907, 0.7451], ["Pb", "1a", 0, 0, 0], ["C", "2i", 0.1886, 0.7862, 0.4789], ["C", "2i", 0.1957, 0.7465, 0.5894], ["C", "2i", 0.2009, 0.6679, 0.4189], ["C", "2i", 0.2184, 0.5842, 0.6326], ["C", "2i", 0.2291, 0.4983, 0.462], ["C", "2i", 0.2365, 0.4545, 0.5732], ["C", "2i", 0.2486, 0.3733, 0.3997], ["C", "2i", 0.2616, 0.2855, 0.616], ["C", "2i", 0.2773, 0.2115, 0.4418], ["C", "2i", 0.2833, 0.1674, 0.5519], ["C", "2i", 0.4161, 0.4317, 0.7752], ["C", "2i", 0.4276, 0.3931, 0.8929], ["I", "2i", 0.0774, 0.6165, 0.1138], ["I", "2i", 0.1862, 0.0562, 0.175], ["I", "2i", 0.3635, 0.8607, 0.8433]]}}, "measured": ["Measured at 298 K: a = 8.467 Å, b = 8.732 Å, c = 12.921 Å, α = 80.49°, β = 79.69° and γ = 62.36° (Ying et al., Acta Crystallographica E, 2007; COD 2212400). The relaxed volume is 3.1% smaller. In the measured cell, the relaxed fractional coordinates put every atom but H within 0.09 Å of its measured place, and every H within 0.24 Å. A measured place of H is often rough, above all where it was found with X-rays, which hardly see H and put it too near the atom that it is bonded to."], "notes_on_the_results": {"notes": ["DFT reaches this structure both by itself and after a learned potential has taken the relaxation's first steps. No distortion of lower symmetry was looked for, except any that an order of spins or orbitals brings, so the crystal may be unstable against one.", "The strongest bonds, judged by their lengths, form separate C₁₂H₁₆N₂ and PbI₆ groups, and the shortest contact between those is H–H at 2.30 Å. That joins two of one kind of part, and not parts of different kinds. Between atoms other than H it is C–C at 3.47 Å.", "No moments survive from a start with parallel spins.", "The band gap is direct, at the zone-boundary point k = (0.5, 0, 0). The conduction bands are as low at a point near k = (0.45, 0.13, −0.05), to within 0.01 eV. Here k is in the reciprocal axes of the conventional cell.", "Its band edges weren't searched for again with spin–orbit coupling, so its gap with that may be too wide."]}, "run_times": {"relaxation_and_ground_state": ["The learned potential PET-MAD, first guess at the structure, which DFT may not use (67 atoms): 32 s on 4 vCPUs (AMD EPYC).", "r²SCAN+rVV10 single point, 3 runs (67 atoms): from 18 s (12 k-points, spin-polarised) to 37 s (18 k-points, spin-polarised) on 16 vCPUs (Intel Xeon), summing to 75 s.", "r²SCAN+rVV10 relaxation, 4 runs (67 atoms): from 28 s (12 k-points, 5 steps) to 57 s (60 k-points, 2 steps) on 16 vCPUs (Intel Xeon), summing to 2.7 min.", "r²SCAN+rVV10 single point with band energies, 3 runs (67 atoms, 18 k-points): from 39 s (bands at 60 k-points) to 91 s (bands at 96 k-points) on 16 vCPUs (Intel Xeon), summing to 3.0 min.", "r²SCAN+rVV10+SOC single point with band energies (67 atoms, 12 k-points, bands at 11 k-points): 72 s on 16 vCPUs (Intel Xeon).", "Together these used 2.2 vCPU-hours."]}}